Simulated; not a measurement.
{"formula": "CaYCuSeS2", "space_group": "Cmcm", "property": "orbital make-up of the electronic states", "method": {"name": "r²SCAN, with Löwdin's projections of the states", "program": "our DFT code", "known_error": "In our tests on 61 crystals, our DFT code and VASP agreed within 0.05 eV on a centre and 1 point on a share nine times in ten, but another choice of orbitals often changes a share by 10 to 60% of itself, and typically moves a centre by 0.1 eV, or by 0.3 for an early metal's d and 0.7 for a metal's p."}, "notes": ["Our DFT code projects the states on free atoms' orbitals, made orthogonal by Löwdin's method, and our own script averages over energy, so counts and shares are approximate.", "A shell's centre is the mean energy of the middle 80% of its filled states, over all its element's atoms, and its marks are the means around their 10% and 90% points. Its count includes its share of the bonds, so a formally empty shell has one too.", "Energies are from the valence-band top, and states are counted down to −12 eV, or −17 for Y 4d, Se 4p and S 3p. A shell may have gaps between its marks, so its centre is a mean and needn't be a level. Weight in a distant band can pull a mark far out, and the centre too.", "The shares of the highest filled and the lowest empty state are means over any states that are degenerate with them. Those within 0.3 eV can differ, since a flatter band nearby can outweigh that state.", "The rest of the states lies in shells that aren't named, such as most elements' outer s, or in no orbital, as between the atoms. Most metals' empty p shells aren't projected on, so their neighbours' counts and shares take in part of that weight.", "The empty d shell of Ca is projected on for the shares, and not for the counts.", "The d shells of Ca and Y are wide enough to take in part of the neighbours' states, so their weight in the filled states can be too high.", "These states are calculated without spin–orbit coupling, which would split Se 4p.", "The remaining notes are on the crystal's structure and ground state.", "r²SCAN puts Cu's and Ag's filled d levels too high, so such a compound's gap is typically 0.6 to 1.1 eV too narrow, and can close."], "structure": {"cell": {"a": 3.881, "b": 12.866, "c": 10.539}, "sites": [["Ca", "4c", 0, 0.2316, 0.25], ["Y", "4a", 0, 0, 0], ["Cu", "4c", 0, 0.5242, 0.25], ["Se", "4c", 0, 0.9058, 0.25], ["S", "8f", 0, 0.3651, 0.5788]], "relaxed_in": "r²SCAN", "starting_structure": "a calculated one from the Open Quantum Materials Database"}, "values": {"filled_shells": {"Y 4d": {"electrons_per_atom": 1.9, "centre_eV": null, "lower_mark_eV": null, "upper_mark_eV": -1.0}, "Cu 3d": {"electrons_per_atom": 9.7, "centre_eV": -2.01, "lower_mark_eV": -3.5, "upper_mark_eV": -0.7}, "Se 4p": {"electrons_per_atom": 5.0, "centre_eV": -2.99, "lower_mark_eV": -4.7, "upper_mark_eV": -0.7}, "S 3p": {"electrons_per_atom": 5.0, "centre_eV": -2.96, "lower_mark_eV": -4.4, "upper_mark_eV": -1.0}}, "shares_within_0.3_eV_of_the_valence_band_top_percent": {"Cu 3d": 38, "Se 4p": 31, "S 3p": 24, "Ca 3d": 3, "Y 4d": 2, "the rest": 2}, "shares_within_0.3_eV_of_the_conduction_band_bottom_percent": {"Y 4d": 58, "Ca 3d": 24, "S 3p": 5, "Cu 3d": 4, "Se 4p": 1, "the rest": 7}, "shares_of_the_highest_filled_state_percent": {"Se 4p": 41, "Cu 3d": 34, "S 3p": 21, "Ca 3d": 3, "the rest": 1}, "shares_of_the_lowest_empty_state_percent": {"Y 4d": 57, "Ca 3d": 24, "Cu 3d": 6, "S 3p": 4, "Se 4p": 2, "the rest": 7}}, "ground_state": {"method": "r²SCAN", "program": "our DFT code", "energy_above_hull_meV_per_atom": 11, "magnetic_order": "none"}, "notes_on_the_results": {"notes": ["Part of Y 4d lies far down, among the s bands, which pull its lower mark down to −11.9 eV, and can pull its centre too, which comes out at −3.87 eV, so neither is given as a value."]}, "run_times": {"this_property": ["Our DFT code, r²SCAN single point with density of states, 2 runs (12 atoms, 147 k-points, 1,350-point k-mesh for the density of states): 30 to 34 s each on 16 vCPUs (AMD EPYC).", "Of these, the runs added for the analysis of the shells (methods run: r²SCAN) used 8.0 vCPU-minutes.", "Of these, the runs added for the analysis of the band edges (methods run: r²SCAN) used 9.1 vCPU-minutes.", "A calculation may also rest on runs that weren't added for it."]}}